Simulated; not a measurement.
{"formula": "Zn2TeSe", "space_group": "I-42d", "property": "point defect", "of": {"defect": "Zn vacancy"}, "method": {"name": "r²SCAN+rVV10 supercell at one k-point, searched from several starting structures in PBEsol, corrected for its size, and set against HSE06's band edges", "program": "VASP 6.6.1, with our DFT code for the band edges and the permittivity, and pydefect 0.10.1 for the correction", "known_error": "This sort of defect wasn't checked systematically, but donors' levels deeper than 0.1 eV were 0.4 eV from measured ones on average, and anion vacancies' 0.6 eV, and localised holes were up to 0.8 eV too deep; formation energies were 0.5 eV off for Schottky and Frenkel pairs, nearly all in halides, and a like calculation of neutral oxygen vacancies was 0.8 eV off."}, "notes": ["Charges from +4 to −2 were calculated, in a supercell of 48 atoms whose images lie 11.0 Å apart. There, at one mean-value k-point, away from Γ, VASP relaxed 29 defect structures with PBEsol, and then, with r²SCAN+rVV10, the best at each charge that the defect held. A relaxation stops, often at its first step in the second functional, once it is predicted to gain under 4 meV more in the first or 8 meV in the second, and that gain is counted. One that runs out of steps may have up to 50 meV left. The size correction (after Kumagai and Oba) uses a static permittivity of 10.0.", "At a charge of 0 or above, the vacancy's holes can bond the anions around it in many ways. So further starting structures brought those anions together, or moved one towards the empty site. The most promising new structures, if any, were also relaxed in r²SCAN+rVV10, and count where it finds them clearly lower. A still lower one isn't ruled out.", "The remaining notes are on the crystal's structure and ground state.", "The gap in r²SCAN+rVV10 is typically 20 to 30% too narrow, by our tests.", "With spin–orbit coupling a gap in r²SCAN+rVV10 is usually too narrow, so it needn't be nearer the real one than the gap without."], "caution": "Some of these results are doubtful; see the notes after them.", "structure": {"cell": {"a": 5.861, "c": 11.712}, "sites": [["Zn", "8d", 0.274, 0.25, 0.125], ["Te", "4a", 0, 0, 0], ["Se", "4b", 0, 0, 0.5]], "relaxed_in": "r²SCAN+rVV10", "starting_structure": "a calculated one from the Alexandria database"}, "values": {"host_band_gap_eV": 2.28, "stable_charges": [0, -1, -2], "further_charges_may_be_stable": true, "transition_levels": [{"charges": "0/-1", "above_valence_band_eV": null, "below_conduction_band_eV": null}, {"charges": "-1/-2", "above_valence_band_eV": 0.83, "below_conduction_band_eV": 1.46}], "formation_energy_with_fermi_level_at_valence_band_top_eV": {"0": null, "-1": 2.25, "-2": 3.08}, "formation_energy_with_fermi_level_in_mid_gap_eV": 0.79, "growth_for_these_energies": {"favours_the_defect": "most", "chemical_potentials_from_elements_at_0_K_eV": {"Zn": -1.07}, "in_equilibrium_with": ["the phases into which the crystal would decompose, in its place", "elemental Te", "solid ZnTe from the Materials Project"]}, "opposite_growth": {"chemical_potentials_from_elements_at_0_K_eV": {"Zn": 0.0}, "in_equilibrium_with": ["the phases into which the crystal would decompose, in its place", "elemental Zn"], "adds_to_formation_energy_eV": 1.07}, "unpaired_electrons": {"-1": 1, "-2": 0}}, "ground_state": {"method": "r²SCAN+rVV10", "program": "our DFT code", "energy_above_hull_meV_per_atom": 14, "magnetic_order": "none"}, "notes_on_the_results": {"notes": ["Aligned by the mean electrostatic potential, HSE06's valence-band top lies 0.28 eV below r²SCAN+rVV10's, and its conduction-band bottom 0.24 eV above r²SCAN+rVV10's, whose gap is 1.77 eV with the supercell's settings. These values leave out spin–orbit coupling, which narrows the ground state's gap by 0.19 eV. Unless it is said below, a deep level stays put while those edges move, so its depth changes by that edge's shift.", "The level (0/−1) isn't given: a further hole may well be held like the one before it, but this method can't show how deeply. At the level (−1/−2) the hole is localised on a single Te (one with 3 Zn neighbours), though it is at the point of spreading. Its energy is taken from the orbital that it empties, in the distorted cell with that orbital filled, since r²SCAN would spread it out, and moves with the valence-band top from r²SCAN to HSE06. In our tests holes that spread this far over their neighbours came out 0.2 to 0.3 eV too deep in a cell of the usual size. It isn't known whether the defect can turn positive.", "At a charge of −2, its 2 nearest Se (at first 2.46 Å away) move about 0.1 Å inwards, and its 2 nearest Te (at first 2.62 Å away) move about 0.2 Å inwards. At a charge of −1 the defect has the localised hole. 50% of its orbital is on one Te, with 13% in all on two more Te nearby. The first Te's 3 bonds to Zn, of 2.57 Å, lengthen by between 0.06 and 0.10 Å. The Te moves 0.31 Å relative to those neighbours.", "These energies put the crystal 14 meV per atom above its competing phases of other formulas, which is within the functional's error, so it is taken as level with them, which narrows the chemical potentials' range or fixes them.", "The following capture's numbers are only for information, and aren't settled, since the carrier is loosely trapped, and in GaN such a one's emission came out 0.8 eV too low. At a charge of −1 the defect can capture an electron from the conduction-band bottom, which frees 1.46 eV. The atoms then move, by 4.9 amu^½ Å in mass-weighted distance, and give 0.42 eV to phonons, so the emission peaks at 1.04 eV. Of that relaxation, 0.08 eV is the correction for the cell's size, mostly for the ions' polarisation beyond it. The motion and its forces are only those within the cell. By the forces that set off that motion, the phonons' mean energy is 16 meV, and so the Huang–Rhys factor is 27. That makes the band 0.19 eV wide at half its height in the cold, and 0.35 eV at 300 K. The two states' parabolas cross 0.64 eV up, which is the classical barrier to capture without light. Any error in HSE06's gap passes into these energies.", "These further numbers aren't settled. States at a charge of +2 and 0 aren't counted, since this method can't put a further, loosely held hole on the same footing as the trapped first one. If they are counted, then by r²SCAN+rVV10's own states, at +4, +3, +2, +1, 0, −1 and −2, without the trapped one, (+2/0) lies 0.00 eV above the valence-band top, (0/−2) lies 0.60 eV above the valence-band top and the metastable (0/−1) lies 0.68 eV above the valence-band top. A carrier in a wide orbital is counted from its band edge there, and moves with it from r²SCAN to HSE06. The energy of so spread a hole depends on the cell. At its one k-point, the perfect crystal's highest filled level lies 0.17 eV below the valence-band top.", "These numbers aren't settled, and are only for information. With the Fermi level at the valence-band top, the formation energy came out at 2.20 eV or less at a charge of 0. A bound isn't a run's energy, but that of the next charge with a weakly bound carrier added.", "With the Fermi level less than 0.74 eV below the conduction-band bottom its energy is below zero, so it would form until it had pushed the Fermi level back.", "The remaining notes are on the crystal's structure and ground state.", "An estimate puts this formula's other structure higher. It rests on a stored DFT result in our DFT code's r²SCAN, shifted by a fit to the scale of our DFT code's r²SCAN+rVV10. Only the shift depends on a structure that a learned potential relaxed."]}, "run_times": {"this_property": ["Our DFT code, r²SCAN single point, 2 runs (8 atoms): 8 s (75 k-points) and 12 s (200 k-points) on 4 vCPUs (AMD EPYC).", "Our DFT code, r²SCAN single point with band energies, 3 runs (8 atoms): from 9 s (75 k-points, bands at 13 k-points) to 35 s (75 k-points, bands at 49 k-points) on 4 vCPUs, summing to 61 s.", "Our DFT code, HSE06 single point with band energies (8 atoms, 75 k-points, bands at 1 k-point): 37 s on 16 vCPUs (AMD EPYC).", "Our DFT code, r²SCAN DFPT Γ-point phonons, permittivity and Born charges with their ground state (8 atoms, 75 k-points, 7×7×7 k-mesh for the density and further k-points of its own for the field's response): 44 s on 16 vCPUs (AMD EPYC).", "pydefect, finite-size charge corrections, 30 runs: 2 to 4 s each on 4 vCPUs, summing to 71 s.", "Its runs, timed or not, include those on the perfect crystal, and any on an element, but not those behind its hull of competing phases."]}}